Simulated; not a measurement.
{"formula": "Zr3Pd12In", "space_group": "P4/mmm", "property": "relaxed structure and formation energy", "method": {"name": "r²SCAN", "program": "dft", "known_error": "On alloys and other crystals with few anions or none in our tests, it missed measured formation enthalpies by 0.05 eV per atom and volumes by 1.5% on average. Its competing phases and elements may have used any of our builds. Put on one zero, their energies agreed within 0.13 meV per atom in nine of ten, but about one magnetic run in fifty ended in another state."}, "notes": ["A learned potential took the relaxation's first steps, and DFT finished it. No distortion of lower symmetry was looked for, except any that an order of spins or orbitals brings, so the crystal may be unstable against one.", "The hull is built from a list of measured and predicted phases of these elements, in the same method. Most of those were relaxed by a learned potential and then loosely by DFT, which in a few left the potential's cell as it was.", "In our tests the cohesive energies of 22 transition metals missed by 0.4 eV per atom on average, and a compound carries its elements' errors in proportion.", "The states at the Fermi level are averaged over about 0.1 eV.", "A label such as Zr1 counts that element's sites, in the structure's order.", "The formation energy is relative to ω-Zr (lower in r²SCAN than its usual form), fcc Pd (ferromagnetic in r²SCAN, unlike the real metal; the moments lower that metal by about 10 meV per Pd atom) and tetragonal In.", "Our list of phases has no other structure of this formula, so none was compared."], "values": {"formation_energy_eV_per_atom": -0.781, "energy_above_hull_meV_per_atom": 0, "cohesive_energy_eV_per_atom": 5.07, "band_gap_eV": 0.0, "states_at_fermi_level_per_eV_per_atom": 0.15, "unenhanced_sommerfeld_coefficient_mJ_per_K2_per_mol_of_atoms": 0.35, "density_g_per_cm3": 10.82, "volume_Å3_per_atom": 15.98, "magnetic_order": "none", "dimensions_of_bonding": 3, "is_polar": false, "nearest_neighbours_Å": {"Zr–Pd": 2.76, "Pd–Pd": 2.82, "Pd–In": 2.83}, "neighbours": {"Zr1 and Zr2": "12 Pd at 2.76 to 2.87 Å [cuboctahedron]", "Pd1, Pd3 and Pd4": "8 Pd at 2.82 to 2.83 Å and 4 Zr at 2.82 to 2.87 Å [cuboctahedron]", "Pd2": "4 In at 2.83 Å and 8 Pd at 2.86 Å [cuboctahedron]", "Pd5": "2 Zr at 2.76 Å, 8 Pd (2 at 2.82, 4 at 2.83 and 2 at 2.86 Å) and 2 In at 2.86 Å [cuboctahedron]", "In": "12 Pd (4 at 2.83 and 8 at 2.86 Å) [cuboctahedron]"}, "shortest_distances_of_other_pairs_Å": {"Zr–In": 3.94, "Zr–Zr": 4.0, "In–In": 4.0}, "lowest_mixture_of_other_formulas": [{"formula": "Zr2Pd9In", "space_group": "P4/mmm", "share_of_atoms": 0.75, "formation_energy_eV_per_atom": -0.756, "structure_is_from": "Alexandria"}, {"formula": "ZrPd3", "space_group": "P6_3/mmc", "share_of_atoms": 0.25, "formation_energy_eV_per_atom": -0.847, "structure_is_from": "the Materials Project"}], "energy_above_that_mixture_meV_per_atom": -2}, "structure": {"cell": {"a": 3.999, "c": 15.989}, "sites": [["Zr", "1a", 0, 0, 0], ["Zr", "2g", 0, 0, 0.2533], ["Pd", "1c", 0.5, 0.5, 0], ["Pd", "1d", 0.5, 0.5, 0.5], ["Pd", "2h", 0.5, 0.5, 0.2484], ["Pd", "4i", 0, 0.5, 0.1242], ["Pd", "4i", 0, 0.5, 0.3725], ["In", "1b", 0, 0, 0.5]], "relaxed_in": "r²SCAN", "before_relaxation": {"source": "a calculated one from the Alexandria database", "space_group": "P4/mmm", "cell": {"a": 4.034, "c": 16.159}, "sites": [["Zr", "1a", 0, 0, 0], ["Zr", "2g", 0, 0, 0.253], ["Pd", "1c", 0.5, 0.5, 0], ["Pd", "1d", 0.5, 0.5, 0.5], ["Pd", "2h", 0.5, 0.5, 0.2482], ["Pd", "4i", 0, 0.5, 0.124], ["Pd", "4i", 0, 0.5, 0.3723], ["In", "1b", 0, 0, 0.5]]}}, "notes_on_the_results": {"notes": ["The relaxed crystal is itself among the listed phases, one from Alexandria.", "No lower state came from starting with parallel spins."]}, "run_times": {"relaxation_and_ground_state": ["The learned potential PET-MAD, first guess at the structure, which DFT may not use (16 atoms): 10 s on 4 vCPUs (Intel Xeon).", "r²SCAN single point, 2 runs (16 atoms): 18 s (243 k-points, light settings) and 20 s (32 k-points, spin-polarised) on 4 vCPUs (Intel Xeon).", "r²SCAN single point, 3 runs (16 atoms): from 6 s (243 k-points, spin-polarised, light settings) to 16 s (864 k-points) on 16 vCPUs (AMD EPYC), summing to 29 s.", "r²SCAN relaxation (16 atoms, 196 k-points, 5 steps): 7 s on 16 vCPUs (AMD EPYC).", "r²SCAN single point with band energies (16 atoms, 196 k-points, bands at 111 k-points): 11 s on 16 vCPUs (AMD EPYC).", "Together these used 16 vCPU-minutes."]}}